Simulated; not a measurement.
{"formula": "KBe2PuCl8", "space_group": "R-3", "property": "band gap", "method": {"name": "HSE06, without phonons or spin–orbit coupling", "program": "dft", "known_error": "We have no test on such magnets, and in our tests on four magnetic dioxides of actinides HSE06 missed the measured gap by 0.3 eV on average."}, "notes": ["Spin–orbit coupling, which is left out, splits a partly filled f shell, and may change this gap markedly.", "Coordinates of k are in the reciprocal axes of the conventional cell.", "The remaining notes are on the crystal's structure and ground state.", "A partly filled 5f shell has several states in r²SCAN, and a calculation can end in one that is up to 0.1 eV per atom above the lowest, with another gap and another ranking of the magnetic orders.", "r²SCAN puts the filled 5f levels of plutonium too high and the empty ones too low, so the real gap may be much wider than r²SCAN's, as it was by 1.5 to 2 eV in our tests of three dioxides.", "r²SCAN+rVV10 can choose the wrong magnetic order, or give one to a crystal that really has none."], "caution": "The crystal's structure or ground state is in some doubt; see the notes after the results.", "values": {"band_gap_eV": 3.61, "gap_type": "direct", "valence_top_at": "zone-boundary point k = (0, 0.5, 1)", "conduction_bottom_at": "zone-boundary point k = (0, 0.5, 1)", "least_direct_gap_eV": 3.61, "band_gap_with_spin_orbit_eV": null}, "structure": {"cell": {"a": 6.121, "c": 26.915}, "sites": [["K", "3a", 0, 0, 0], ["Be", "6c", 0, 0, 0.2557], ["Pu", "3b", 0, 0, 0.5], ["Cl", "6c", 0, 0, 0.3273], ["Cl", "18f", 0.0194, 0.3233, 0.7723]], "relaxed_in": "r²SCAN+rVV10", "starting_structure": "a calculated one from the Alexandria database"}, "ground_state": {"method": "r²SCAN+rVV10", "program": "dft", "energy_above_hull_meV_per_atom": 53, "band_gap_eV": 1.02, "band_gap_with_spin_orbit_eV": 0.9, "magnetic_order": "ferromagnetic", "kind_of_order_is_decided_in_this_method": false}, "notes_on_the_results": {"notes": ["Both edges belong to the majority spin.", "The conduction bands are as low at the zone-boundary point k = (0.5, 0, 0.5), to within 0.01 eV.", "HSE06 with spin–orbit coupling isn't set up here for magnets. The change that the coupling makes in r²SCAN+rVV10 would leave a gap of 3.49 eV, but what it does to this partly filled shell there needn't hold in HSE06.", "The remaining notes are on the crystal's structure and ground state.", "The ground state's moments on plutonium are the spins alone, without the orbital moments that spin–orbit coupling brings. The real moments on plutonium, and their order, may be quite different, or they may vanish.", "The magnetic order is undecided, since the lowest states are too close to rank with confidence.", "The gap depends on the order: in r²SCAN+rVV10 and on the same k-points, another state, with opposed spins and no net moment, has a gap that is 0.06 eV wider.", "A distortion to a lower symmetry strains the crystal by up to 0.3% and shifts atoms by up to 0.01 Å, which is averaged out in the structure that is given."]}, "run_times": {"this_property": ["HSE06 single point, 2 runs (12 atoms, 32 k-points, spin-polarised): 4.8 to 6.3 min each on 16 vCPUs (Intel Xeon).", "PBEsol+U single point, with its SCF unconverged (12 atoms, 12 k-points, spin-polarised): 42 s on 4 vCPUs (Intel Xeon).", "PBEsol+U single point, 2 runs (12 atoms, 12 k-points, spin-polarised): 14 to 37 s each on 4 vCPUs (Intel Xeon).", "PBEsol+U search for the lowest filling of the orbitals (12 atoms, 12 k-points, spin-polarised, light settings): 69 s on 4 vCPUs (Intel Xeon).", "Together these used 3.1 vCPU-hours."]}}